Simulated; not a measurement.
{"formula": "NpFe2Si2", "space_group": "I4/mmm", "property": "optical response and colour of a metal", "method": {"name": "r²SCAN", "program": "dft", "known_error": "In our tests on 21 metals, its reflectance near 633 nm missed the measured one by 4 percentage points in the median, but by 19 to 28 in copper, TiN and AuAl₂, and in an earlier test by 38 in VN."}, "notes": ["The spectrum is that of independent particles, without local fields or spin–orbit coupling. The free electrons' damping isn't calculated, but taken as 0.1 eV. The transitions between bands are smeared by 0.1 eV, and their lifetimes, which would smooth peaks and dips, are left out.", "A reflectance is a flat surface's at normal incidence, and the colour is that of its mirror reflection in daylight. They and ε are means over polarisations. The film is free-standing and has that mean ε, and the sunlight is AM1.5G. The sphere is far smaller than the wavelength, and a value for a range is a mean over photon energy.", "The lowest plasmon is taken as the first energy at which ε₁ rises through zero with an ε₂ under 2, or under 5 if that zero is sharp. The strongest peak of energy loss can lie far higher. Over 8 eV ε₁ often grazes zero, so the plasmon can be many eV wide, and another zero could have counted. Its energy hasn't been tested against measurement.", "The remaining notes are on the crystal's structure and ground state.", "A partly filled 5f shell has several states in r²SCAN, and a calculation can end in one that is up to 0.1 eV per atom above the lowest, with another gap and another ranking of the magnetic orders. In our tests, r²SCAN's volumes for metals with moments on uranium, plutonium or americium ran from 6% too small to 15% too large.", "The ground state's moments on neptunium are the spins alone, without the orbital moments that spin–orbit coupling brings. The real moments on neptunium, and their order, may be quite different, and in many such metals they vanish.", "DFT can miss strong correlation in the 5f bands of neptunium, so the real states at the Fermi level may be quite different.", "r²SCAN can give a metal moments that are too large, or that the real one lacks, and can choose the wrong order."], "caution": "Some of these results are doubtful; see the notes after them.", "structure": {"cell": {"a": 4.006, "c": 9.79}, "sites": [["Np", "2a", 0, 0, 0], ["Fe", "4d", 0, 0.5, 0.25], ["Si", "4e", 0, 0, 0.3745]], "relaxed_in": "r²SCAN", "starting_structure": "a calculated one from the Materials Project"}, "values": {"unscreened_plasma_energy_of_free_electrons_eV": 2.29, "polarisation_of_plasmon_and_onset": "along c", "lowest_plasmon_eV": 16.8, "interband_onset_eV": null, "reflectance_percent": {"450 nm": 45, "550 nm": 46, "633 nm": 51, "650 nm": 52}, "permittivity_at_633_nm": {"ε1": 0.4, "ε2": 18}, "interband_ε2": {"0.5 eV": 61, "0.75 eV": 46, "1 eV": 35, "1.25 eV": 25, "1.5 eV": 23, "2 eV": 17, "3 eV": 12, "5 eV": 8.9}, "colour_CIELAB": {"L*": 74, "a*": 3, "b*": 2, "C*": 4}, "sunlight_absorbed_by_an_opaque_piece_percent": 47, "daylight_through_a_10_nm_film_percent": 29, "width_of_hyperbolic_range_eV": null, "absorption_of_a_small_sphere_in_water_um2_per_um3": {"400 to 700 nm": 17, "700 to 1350 nm": 5.5}, "mean_interband_ε2_from_800_to_2500_nm": 36}, "ground_state": {"method": "r²SCAN", "program": "dft", "energy_above_hull_meV_per_atom": 0, "magnetic_order": "antiferromagnetic"}, "notes_on_the_results": {"notes": ["The free electrons' plasma energy is 2.29 eV (2.2 across c and 2.4 along c). The plasmon is given for light polarised along c, where the crystal conducts best. That polarisation's ε₁ first rises through zero at 0.21 eV, but with an ε₂ of 136 that is too damped to count as a plasmon. The lowest zero that is sharp, or has little loss, is the plasmon at 16.80 eV.", "For light polarised along c, the ε₂ of the transitions between bands is already over 1 at 0.3 eV, the lowest energy that is looked at, so no onset is given. A clear window, in which it stays under 1 just above the plasmon, is looked for only where the plasmon lies under 5 eV.", "At 633 nm, by axis, ε is 0.50 + 17i across c and 0.21 + 19i along c. Depending on the polarisation, the reflectance runs from 47 to 54%, a contrast of 6 points by the unrounded values.", "The absorption of a small sphere of it in water has no strong, clear peak between 0.5 and 5 eV, but rises to 41 μm² per μm³ by 5 eV. The sphere's plasmon needs ε₁ near −3.5 and a small ε₂.", "From 6.60 eV to 7.22 eV, ε₁ is negative for one polarisation and positive for another, and that is the widest of several such stretches. But to count as hyperbolic it has to be larger in size than ε₂ in both, and no such range is 0.05 eV wide. Within that stretch it comes nearest at 6.77 eV, where ε is −0.43 + 9.3i across c and 0.61 + 9.3i along c.", "These are the figures of the magnetic order that is given, and can change much with that order. The plasma energy and colour can be far off if the moments are false. Correlation, which makes the electrons of a narrow f band heavier, is left out, so the real plasma energies are probably lower. Its magnetic order, with its orbitals, has less symmetry than the structure, and so adds to any difference between polarisations. Domains, or warmth, would average that part out. r²SCAN misplaces the f levels of Np, so the transitions from or to them are unreliable.", "The order of its spins splits polarisations that the structure makes alike, so its contrast between polarisations and any hyperbolic range may owe something to that order, and aren't given as values.", "The remaining notes are on the crystal's structure and ground state.", "In its magnetic order, a distortion strains the crystal by up to 1.3% and shifts atoms by up to 0.02 Å, which is averaged out in the structure that is given.", "Spin–orbit coupling takes the ground state's density of states at the Fermi level from 0.44 to 0.54 per eV per atom."]}, "run_times": {"this_property": ["r²SCAN single point with independent-particle optics (10 atoms, 576 k-points, 92 empty bands, spin-polarised): 38 min on 16 vCPUs (AMD EPYC)."]}}